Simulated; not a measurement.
{"formula": "ScTi2Sn", "space_group": "Cmcm", "property": "surface energy and work function", "of": {"face": "(1 1 0)", "terminations": ["Sn, with Ti at 0.44 Å beneath it as cut", "Sc, with Ti at 0.55 Å beneath it as cut"]}, "method": {"name": "r²SCAN on a slab", "program": "dft", "known_error": "In our r²SCAN tests, work functions were 0.2 eV too low on average and up to 0.7 (37 faces of 16 crystals), and five elements' mean surface energies within 21% of measurement; compounds' are untested."}, "notes": ["The surface stress is rough: in our test on one face of a metal, it went from 0.8 to 1.9 N/m with the mesh and the thickness.", "The cut breaks 14.6 Ti–Ti (2.83 to 2.89 Å), 12.2 Sc–Sn (2.94 to 3.01 Å), 4.9 Sc–Ti (3.41 Å) and 4.9 Ti–Sn (2.96 Å) bonds per nm², for the two new faces together.", "The slab's two sides differ, so its energy and stress are their means, and any pair of numbers is in the order of the terminations.", "The slab is bare and stoichiometric. A learned potential (PET-OMat) chose its cut and starting positions, from which r²SCAN relaxed it, with its middle held. A reconstruction may have been missed, and no other thickness was tried.", "The values leave out spin–orbit coupling."], "values": {"mean_surface_energy_J_per_m2": 1.92, "work_function_eV": [4.53, 3.6], "mean_tensile_surface_stress_averaged_over_directions_N_per_m": 0.9, "outer_atoms_move_out_from_slab_middle_A": [{"Sn": 0.14}, {"Sc": 0.07}]}, "structure": {"cell": {"a": 4.087, "b": 19.675, "c": 4.085}, "sites": [["Sc", "4c", 0, 0.188, 0.25], ["Ti", "4c", 0, 0.5492, 0.25], ["Ti", "4c", 0, 0.9494, 0.25], ["Sn", "4c", 0, 0.3409, 0.25]], "relaxed_in": "r²SCAN", "starting_structure": "a calculated one from the Alexandria database", "slab": {"atoms": 24, "thickness_A": 12.0, "surface_cell": {"a": 4.08, "b": 10.05, "gamma": 90.0}}}, "ground_state": {"method": "r²SCAN", "program": "dft", "energy_above_hull_meV_per_atom": 0, "magnetic_order": "none"}, "notes_on_the_results": {"notes": ["Another cut of this face gives 1.9 J/m², as the mean of its two sides."]}, "run_times": {"this_property": ["The learned potential PET-OMat, first guess at the structure, which DFT may not use (8 atoms): 13 s on 4 vCPUs (Intel Xeon).", "The learned potential PET-OMat, screening and relaxations of candidate slabs, 3 runs (at most 112 atoms): from 31 s (1 face) to 1.9 min (14 faces) on 16 vCPUs (AMD EPYC), summing to 3.1 min.", "r²SCAN relaxation in a fixed cell, 3 runs (cell with vacuum): from 70 s (16 atoms, 81 k-points, 5 steps) to 5.5 min (24 atoms, 36 k-points, 7 steps) on 4 vCPUs (Intel Xeon), summing to 9.1 min.", "r²SCAN relaxation in a fixed cell (24 atoms, 36 k-points, cell with vacuum, 5 steps): 1.7 min on 16 vCPUs (Intel Xeon).", "r²SCAN single point, 5 runs: from 44 s (8 atoms, 1,372 k-points) to 4.3 min (24 atoms, 84 k-points, cell with vacuum) on 4 vCPUs, summing to 10 min.", "r²SCAN single point, 2 runs: 12 s (8 atoms, 1,428 k-points) and 97 s (24 atoms, 84 k-points, cell with vacuum) on 16 vCPUs.", "Together these used 3.1 vCPU-hours.", "These runs were for 4 cuts of its faces together."]}}